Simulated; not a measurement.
{"formula": "Tl3Bi3NpS8", "space_group": "R-3m", "property": "magnetic ordering temperature, exchange couplings and magnons", "method": {"name": "r²SCAN linear response, with a classical Monte Carlo", "program": "The DFT code and UppASD 6.0.2", "known_error": "Our tests had too few crystals with such spins to give its error."}, "notes": ["These values belong to the calculated collinear order, which may well not be the real one, and another order would have others.", "The spins are turned slightly, with all the electrons free to relax, and the energy is mapped on E = −Σ J e·e over pairs of unit vectors, so a positive J favours parallel spins.", "The response is on a k-mesh of 32 points, with 312 empty bands and a smearing of 0.05 eV.", "The Curie–Weiss temperature is much rougher than an ordering temperature, and can have the wrong sign where couplings compete.", "With the same couplings, quantum spins S would have mean-field and Curie–Weiss temperatures (S + 1)/S times as large as these classical ones.", "The remaining notes are on the crystal's structure and ground state.", "A partly filled 5f shell has several states in r²SCAN, and a calculation can end in one that is up to 0.1 eV per atom above the lowest, with another gap and another ranking of the magnetic orders.", "The ground state's moments on neptunium are the spins alone, without the orbital moments that spin–orbit coupling brings. The real moments on neptunium, and their order, may be quite different, or they may vanish.", "r²SCAN puts the filled 5f levels of neptunium too high and the empty ones too low, so the real gap may be much wider than r²SCAN's.", "The ground state's band edges weren't searched for again with spin–orbit coupling, so its gap with that may be too wide. The ground state's two gaps alone don't show whether spin–orbit coupling has inverted the bands.", "With spin–orbit coupling a gap in r²SCAN+rVV10 is usually too narrow, unless the bands are inverted, so it needn't be nearer the real one than the gap without.", "r²SCAN+rVV10 can choose the wrong magnetic order, or give one to a crystal that really has none."], "caution": "Some of these results are doubtful; see the notes after them.", "values": {"neel_temperature_K": null}, "structure": {"cell": {"a": 8.119, "c": 22.254}, "sites": [["Tl", "9d", 0.5, 0, 0.5], ["Bi", "9e", 0.5, 0, 0], ["Np", "3a", 0, 0, 0], ["S", "6c", 0, 0, 0.2625], ["S", "18h", 0.1601, 0.8399, 0.0679]], "relaxed_in": "r²SCAN+rVV10", "starting_structure": "a calculated one from the Alexandria database"}, "ground_state": {"method": "r²SCAN+rVV10", "program": "dft", "energy_above_hull_meV_per_atom": 10, "magnetic_order": "antiferromagnetic", "kind_of_order_is_decided_in_this_method": false}, "notes_on_the_results": {"notes": ["Because of the f moments of Np, none of the figures below is given as a value.", "In this calculation it is an insulator. Its spins are Np 3.00 μB, with what they induce around them. Spin–orbit coupling is left out, and the functional describes the f moments of Np badly, so what follows may be far from the truth.", "The chief couplings in meV, each with the first atom's number of such neighbours and how their spins lie: Np–Np −0.32 (6 at 8.12 Å, parallel), −0.02 (6 at 8.77 Å, opposed).", "All of one atom's couplings add up to: Np −1.69 meV. In such a sum each counts as positive where it favours this order. The model fades them out between 7 and 14 Å, and each sum is of the faded ones, though the chief couplings are given whole. In the model, parallel spins lie 0.09 meV per spin above this order, with the structure held.", "Cooled in UppASD, the model ends in a spiral or canted state, 1.3 meV per spin below this order. In that state the Np–Np pairs at 8.12 Å that are parallel in this order have a mean cosine of −0.50, and the Np–Np pairs at 8.77 Å that are opposed in this order have a mean cosine of 0.00.", "In a classical Monte Carlo (UppASD) the cooled state orders at 0.62 K, against 3.4 K in mean field. That state isn't the collinear order that was calculated. Couplings from small turns may not hold so far from the calculated order, so they suggest only that turning some spins would lower it. In two directions or three the order has next to no stiffness against a slow twist, since its couplings are weak there, or cancel. The Monte Carlo's figure then rests on what little holds the order together, and on the shape of the sample that was simulated, so it isn't given as a value. Whether and where the real crystal orders would also depend on quantum fluctuations and on the anisotropy, which is left out. The Curie–Weiss temperature is −7.2 K for these classical spins.", "In our tests this response put near neighbours' couplings up to about 4 meV too far in favour of the order that it started from. With couplings as weak as these, that can decide whether the order is stable, and raise its temperature and its magnons' energies and speeds.", "The remaining notes are on the crystal's structure and ground state.", "Its orders lie further apart than couplings of spins could put them, mostly by their fillings of the 5f orbitals, so the order is in doubt."]}, "run_times": {"this_property": ["r²SCAN single point (30 atoms, 25 k-points, spin-polarised, light settings): 52 s on 16 vCPUs (Intel Xeon).", "r²SCAN single point with exchange couplings (30 atoms, 32 k-points, spin-polarised): 5.4 min on 32 vCPUs (Intel Xeon).", "UppASD, classical Heisenberg Monte Carlo temperature scan with the model's ground state (2 spins and 18 couplings per cell, supercells of some thousands of spins): 25 s on 16 vCPUs (AMD EPYC).", "Together these used 3.2 vCPU-hours."]}}